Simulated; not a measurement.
{"material": "amorphous Fe₃₆Co₃₄B₃₀", "nominal_atomic_percent": {"B": 30.0, "Co": 34.0, "Fe": 36.0}, "how_its_cells_were_made": "The learned potential PET-OMat-S 1.0 cooled 4 melts of about 100 atoms (starting temperature 2500 to 2700 K) at 68 to 73 K/ps, with its pressure corrected to DFT's, to 45% of their starting temperature, and then to 300 K in a few ps. VASP, in r²SCAN at one k-point, with collinear spin from a ferromagnetic start, then relaxed each glass's atoms and volume at 0 K. So fast a quench leaves more disorder than a real glass has, and the composition may really crystallise or unmix.", "cell": "Number 2 of 4. One cell's values scatter about the glass's.", "atoms_in_the_cell": {"B": 30, "Co": 34, "Fe": 36}, "structure": {"method": "A learned potential's quench, relaxed in r²SCAN by VASP.", "cubic_cell_side_angstrom": 9.832, "positions_angstrom": {"B": [[9.34, 9.43, 2.94], [3.52, 8.28, 3.56], [3.17, 6.37, 9.65], [7.99, 9.2, 7.33], [2.54, 9.49, 1.0], [8.91, 3.49, 2.48], [4.51, 3.66, 7.9], [3.6, 1.87, 5.52], [1.64, 1.7, 3.05], [6.58, 2.92, 0.67], [9.56, 2.45, 5.57], [6.13, 3.38, 5.06], [2.71, 4.67, 4.3], [0.61, 2.5, 7.21], [2.7, 7.88, 5.01], [8.49, 0.64, 1.78], [3.19, 0.56, 6.73], [2.86, 4.49, 7.43], [5.51, 0.62, 8.83], [8.09, 7.71, 8.23], [5.46, 0.77, 2.51], [6.82, 0.59, 7.55], [5.69, 7.9, 1.04], [1.8, 9.31, 5.76], [9.11, 2.81, 8.71], [1.37, 0.13, 9.64], [7.37, 5.0, 8.15], [5.08, 5.65, 5.86], [6.81, 7.91, 4.25], [8.37, 6.53, 1.48]], "Co": [[5.46, 4.28, 3.45], [4.5, 7.79, 9.14], [6.16, 4.26, 6.84], [6.67, 0.93, 0.86], [4.88, 2.7, 1.85], [4.66, 9.65, 0.81], [8.68, 3.72, 6.98], [4.02, 3.85, 5.74], [3.17, 2.78, 3.68], [5.27, 1.72, 4.28], [5.37, 8.64, 2.98], [0.82, 7.46, 5.65], [3.34, 0.44, 2.71], [3.79, 9.7, 5.02], [0.94, 4.16, 8.52], [6.39, 6.91, 7.34], [7.73, 8.49, 1.44], [3.3, 0.34, 8.81], [6.68, 8.88, 9.05], [5.0, 9.21, 7.28], [8.84, 7.58, 3.6], [0.9, 1.93, 9.29], [9.42, 7.1, 9.65], [1.68, 6.46, 3.56], [4.73, 2.28, 9.37], [2.92, 4.63, 2.22], [8.89, 1.21, 7.42], [5.89, 4.38, 9.35], [9.45, 5.61, 5.07], [7.25, 4.54, 1.73], [8.62, 2.4, 0.82], [0.75, 0.64, 1.65], [0.09, 8.37, 7.63], [6.6, 9.44, 5.68]], "Fe": [[1.46, 9.1, 3.7], [7.07, 2.48, 8.45], [8.8, 4.73, 9.71], [2.84, 1.94, 0.91], [5.17, 1.8, 6.87], [0.56, 7.95, 1.73], [2.95, 6.02, 5.87], [6.89, 5.84, 4.89], [1.7, 6.21, 7.96], [6.57, 6.6, 2.59], [3.17, 4.22, 9.59], [9.56, 5.42, 2.61], [4.21, 6.2, 3.7], [3.28, 7.62, 1.64], [4.81, 5.72, 1.12], [9.09, 5.95, 7.46], [1.29, 4.19, 6.06], [7.43, 1.83, 5.6], [2.73, 2.44, 7.52], [1.61, 1.51, 5.25], [0.89, 3.66, 3.8], [4.37, 5.8, 7.93], [4.95, 7.63, 5.41], [1.29, 0.4, 7.54], [1.42, 5.78, 0.77], [2.94, 8.19, 7.15], [9.37, 1.67, 3.57], [1.9, 8.07, 9.4], [8.18, 3.83, 4.43], [6.94, 6.54, 9.72], [8.98, 9.78, 9.54], [7.37, 0.03, 3.51], [0.94, 3.37, 1.4], [8.14, 7.64, 5.88], [9.43, 9.74, 5.37], [7.09, 2.33, 2.82]]}}, "density": {"method": "The volume that VASP's r²SCAN gave after the learned potential's quench.", "known_error": "Against 31 measured amorphous metals it was 3% high on average, and its root-mean-square error in a change was 9%.", "g_per_cm3": 7.58}}